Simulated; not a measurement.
{"formula": "CuCrO2", "space_group": "C2/m", "property": "band gap", "method": {"name": "HSE06, without phonons or spin–orbit coupling", "program": "dft", "known_error": "In our tests on 44 magnetic insulators of 3d metals, HSE06 missed the measured gap, mostly an edge of absorption, by 0.7 eV on average, and was usually too wide."}, "notes": ["Whether the gap is direct is judged in the zone of the magnetic cell, which is twice as large as the crystal's primitive cell and folds its bands.", "Excitations within a partly filled d shell can absorb light far below this gap.", "The remaining notes are on the crystal's structure and ground state.", "r²SCAN+U can choose the wrong magnetic order, or give one to a crystal that really has none."], "structure": {"cell": {"a": 5.118, "b": 2.989, "c": 5.939, "beta": 106.38}, "sites": [["Cu", "2a", 0, 0, 0], ["Cr", "2d", 0, 0.5, 0.5], ["O", "4i", 0.1065, 0, 0.3223]], "relaxed_in": "r²SCAN+U (U = 1 eV on Cr)", "starting_structure": "a calculated one from the Open Quantum Materials Database"}, "values": {"band_gap_eV": 3.26, "gap_type": "indirect", "least_direct_gap_eV": 3.5, "sizes_of_the_largest_moments_within_atomic_spheres_μB": {"Cr": 2.47}}, "measured": ["The measured least direct gap is 3.24 eV, from a Tauc plot that assumes a direct gap, at room temperature, by diffuse reflectance, on a polycrystal (Majee et al., Journal of Applied Physics, 2017).", "The measured optical gap is 3.1 eV, a direct gap, at an unstated temperature, from a Tauc plot, on a film, taken here to be of the form with space group R-3m (Creissen et al., Chemical Science, 2017).", "A measured gap includes the effects of vibrations and of spin–orbit coupling, which usually narrow it, and an optical one is lower again by the exciton's binding. Where the gap is indirect, a value that isn't said to be direct or indirect may be the lowest direct gap.", "A measured optical gap includes the effect of vibrations, which usually narrow it, by as much as 1 eV in the widest gaps. The exciton's binding lowers it too, and only some calculations include that. It can lie above a calculated one where the gap is indirect or forbidden, or where it is read from a Tauc plot, which depends on the kind of transition that is assumed.", "Measured on CuCrO2 (R-3m): band gap 3.2 eV.", "Measured on CrCuO2 (R-3m): ordered moment 2.8 μB (single crystal, for Cr, 5 K, neutron diffraction).", "Measured on CuCrO2 (R-3m): ordered moment 2.8 μB (for Cr, give or take 0.2, the largest moment of an elliptical helix, at 5 K, by neutron diffraction, on a single crystal)."], "ground_state": {"method": "r²SCAN+U", "program": "dft", "energy_above_hull_meV_per_atom": 0, "band_gap_eV": 2.03, "magnetic_order": "antiferromagnetic"}, "notes_on_the_results": {"notes": ["The remaining notes are on the crystal's structure and ground state.", "The crystal's structure is within 0.1 Å of space group R-3m."]}, "run_times": {"this_property": ["HSE06 single point with band energies, 2 runs (8 atoms, 80 k-points, spin-polarised): 22 s (bands at 2 k-points) and 32 s (bands at 8 k-points) on 16 vCPUs (AMD EPYC)."]}}